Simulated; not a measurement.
{"formula": "Nb3AuGa2", "space_group": "Cmmm", "property": "optical response and colour of a metal", "method": {"name": "r²SCAN", "program": "dft", "known_error": "In our tests on 21 metals, its reflectance near 633 nm missed the measured one by 4 percentage points in the median, but by 19 to 28 in copper, TiN and AuAl₂, and in an earlier test by 38 in VN."}, "notes": ["The spectrum is that of independent particles, without local fields or spin–orbit coupling. The free electrons' damping isn't calculated, but taken as 0.1 eV. The transitions between bands are smeared by 0.1 eV, and their lifetimes, which would smooth peaks and dips, are left out.", "A reflectance is a flat surface's at normal incidence, and the colour is that of its mirror reflection in daylight. They and ε are means over polarisations. The film is free-standing and has that mean ε, and the sunlight is AM1.5G. The sphere is far smaller than the wavelength, and a value for a range is a mean over photon energy.", "The lowest plasmon is taken as the first energy at which ε₁ rises through zero with an ε₂ under 2, or under 5 if that zero is sharp. The strongest peak of energy loss can lie far higher. Over 8 eV ε₁ often grazes zero, so the plasmon can be many eV wide, and another zero could have counted. Its energy hasn't been tested against measurement."], "structure": {"cell": {"a": 4.07, "b": 11.577, "c": 4.258}, "sites": [["Nb", "2a", 0, 0, 0], ["Nb", "4i", 0, 0.3301, 0], ["Au", "2c", 0.5, 0, 0.5], ["Ga", "4j", 0, 0.1635, 0.5]], "relaxed_in": "r²SCAN", "starting_structure": "a calculated one from the Alexandria database"}, "values": {"unscreened_plasma_energy_of_free_electrons_eV": 4.88, "least_unscreened_plasma_energy_over_polarisations_eV": 3.44, "polarisation_of_plasmon_and_onset": "along a", "lowest_plasmon_eV": 17.24, "interband_onset_eV": null, "reflectance_percent": {"450 nm": 49, "550 nm": 50, "633 nm": 52, "650 nm": 53}, "permittivity_at_633_nm": {"ε1": 2.3, "ε2": 21}, "interband_ε2": {"0.5 eV": 52, "0.75 eV": 40, "1 eV": 30, "1.25 eV": 24, "1.5 eV": 23, "2 eV": 20, "3 eV": 18, "5 eV": 12}, "colour_CIELAB": {"L*": 76, "a*": 3, "b*": 1, "C*": 3}, "sunlight_absorbed_by_an_opaque_piece_percent": 42, "daylight_through_a_10_nm_film_percent": 24, "width_of_hyperbolic_range_eV": 0.0, "absorption_of_a_small_sphere_in_water_um2_per_um3": {"400 to 700 nm": 12, "700 to 1350 nm": 5.5}, "mean_interband_ε2_from_800_to_2500_nm": 33}, "ground_state": {"method": "r²SCAN", "program": "dft", "energy_above_hull_meV_per_atom": 85, "magnetic_order": "none"}, "notes_on_the_results": {"notes": ["The free electrons' plasma energy is 4.88 eV (5.7 along a, 5.2 along b and 3.4 along c). The plasmon is given for light polarised along a, where the crystal conducts best. That polarisation's ε₁ first rises through zero at 1.58 eV, but with an ε₂ of 18 that is too damped to count as a plasmon. The lowest zero that is sharp, or has little loss, is the plasmon at 17.24 eV.", "For light polarised along a, the ε₂ of the transitions between bands is already over 1 at 0.3 eV, the lowest energy that is looked at, so no onset is given. A clear window, in which it stays under 1 just above the plasmon, is looked for only where the plasmon lies under 5 eV.", "The absorption of a small sphere of it in water has no strong, clear peak between 0.5 and 5 eV, but rises to 45 μm² per μm³ by 5 eV. The sphere's plasmon needs ε₁ near −3.5 and a small ε₂.", "From 4.93 eV to 6.63 eV, ε₁ is negative for one polarisation and positive for another, and that is the widest of several such stretches. But to count as hyperbolic it has to be larger in size than ε₂ in both, and no such range is 0.05 eV wide. Within that stretch it comes nearest at 5.52 eV, where ε is −2.8 + 12i along a, −4.0 + 12i along b and 2.5 + 7.8i along c."]}, "run_times": {"this_property": ["r²SCAN single point with independent-particle optics (6 atoms, 576 k-points, 90 bands, k·p interpolation between the k-points): 95 s on 4 vCPUs (AMD EPYC)."]}}